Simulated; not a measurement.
{"molecule": "CFBrI2", "what": "The cross section and rate for the ionisation of bromofluorodiiodomethane by electrons, with its polarisability, in the gas", "formula": "CBrFI2", "about": "Each species is calculated as one molecule in vacuum, in its lowest form found. Molecules are chosen to fill series, and some have never been made.", "series": ["The ions of CBrI2X, in the gas", "The ions of CFI2X, in the gas", "The ions of CFBrX2, in the gas", "The ions of CFBrIₙ, in the gas"], "method": {"structure": "The lowest form found of the neutral, a singlet, from starts that the learned potential OrbMol-v2 proposed. It was relaxed in ωB97X-D3(BJ), in PySCF.", "cross_section": "The binary-encounter-Bethe (BEB) model of Kim and Rudd (Phys. Rev. A 50, 3954), a formula with no fitted constant, on the binding and kinetic energies of Hartree–Fock orbitals from PySCF 2.15.1. Those are in def2-TZVP. The level with the largest share (92%) of the orbital that ωB97X-D3(BJ)'s ion lacks is moved to ωB97M-V's vertical ionisation energy, as is any that lies above that, and the others keep Hartree–Fock's energies, which are often too deep. The rates depend strongly on those levels, so they're rougher than the peak. It's the total over all the ions that a collision gives, but leaves out excitation followed by autoionisation. Orbitals of like energies are listed together. Atoms beyond Ne have that basis uncontracted, and SBKJC core potentials, after Huo and Kim (Chem. Phys. Lett. 319, 576). Ionisation from those cores is left out.", "on_G₀W₀'s_levels": "The same sum, on ωB97X-D3(BJ)'s orbitals in that basis, with their binding energies from PySCF's G₀W₀ (density-fitted, by analytic continuation), and with no level moved. Each estimates a band of the photoelectron spectrum, without spin–orbit coupling, though beyond about 20 eV a real band often breaks up into satellites. Levels that DFT puts deeper than 40 eV only keep DFT's energies, and are marked so. A level's make-up is Löwdin's, in the free atoms' orbitals.", "dipole_and_polarisability": "ωB97M-V without its VV10 term, in PySCF, with all electrons in x2c-TZVPPall and diffuse functions. The polarisability is the electronic part alone, from the dipole in small static fields."}, "checks_against_measurements": ["On 13 measured peak cross sections of main-group molecules (etchants, CO2 and halides of Si, Ga, Ge and Sn), BEB on Hartree–Fock's levels is off by a mean of 1.54 Å² (20.6%), and it misses the limits that were set beforehand (20% in values, 50% in their differences, and 85% of those with the right sign). Its mean signed error is -9.8%, and its largest is 3.71 Å². Its differences between related molecules are 38% off, and 10 of the 11 that are clearly not zero have the right sign. On those 13, BEB on G₀W₀'s levels is off by 22.7%, and misses the limits too. On 7 more (alcohols, oxides of nitrogen and C2H2), which are too few to judge, the two are off by 12.5% and 20.6%, or 16.1% and 19.5% with a rough value for SiMe4.", "The rates, and the cross sections away from the peak, aren't checked.", "On 240 measured photoelectron bands up to 20 eV, of 50 small closed-shell molecules with no metal (matched in order), G₀W₀ is off by a mean of 0.24 eV (1.6%) and at most 1.0 eV, which passes the limit of 3% that was set beforehand. On 58 measured first bands of closed shells, many with heavy atoms, G₀W₀ is off by a mean of 0.15 eV (1.3%) and at most 0.5 eV, which passes the limit of 3% that was set beforehand. Radicals' aren't checked.", "On 16 measured polarisabilities (of hydrides, halides, three metallocenes and OsO4), ωB97M-V is off by a mean of 0.31 Å³ (3.6%), which passes the limit of 6% that was set beforehand, as do its trends. It had no case like this one, so this counts as unchecked."], "vertical_ionisation_energy_eV": {"ωB97M-V": 9.5, "PBE0-D3(BJ)": 9.19, "r²SCAN-D4": 9.04, "B2GP-PLYP-D3(BJ)": 9.34, "CCSD(T)": 9.46}, "Hartree–Fock_orbitals_[binding_eV,kinetic_eV,electrons]": [[10.0, 15.2, 2, "moved to the ionisation energy"], [10.4, 15.4, 2], [10.7, 15.5, 2], [11.3, 15.3, 2], [11.6, 22.1, 2], [12.4, 19.5, 2], [14.2, 28.1, 2], [14.3, 33.3, 2], [18.4, 38.8, 2], [20.1, 72.8, 4], [23.1, 54.0, 2], [25.1, 13.8, 2], [27.0, 22.4, 2], [30.5, 23.4, 2], [45.6, 99.6, 2], [312.3, 436.6, 2], [717.0, 1013.4, 2]], "BEB_cross_section_Å²": {"10 eV": 0.109, "12 eV": 1.19, "15 eV": 3.83, "20 eV": 7.64, "30 eV": 12.3, "50 eV": 15.5, "70 eV": 15.8, "100 eV": 14.9, "200 eV": 11.3, "500 eV": 6.46, "1000 eV": 3.87}, "its_peak": {"eV": 64, "Å²": 15.8}, "BEB_rate_coefficient_for_Maxwellian_electrons_m³_per_s": {"kT = 2 eV": {"value": 6.2e-16, "with_the_methods'_highest_and_lowest_ionisation_energies": [6.2e-16, 7e-16]}, "kT = 3 eV": {"value": 4.7e-15, "with_the_methods'_highest_and_lowest_ionisation_energies": [4.7e-15, 5.1e-15]}, "kT = 5 eV": {"value": 2.8e-14, "with_the_methods'_highest_and_lowest_ionisation_energies": [2.8e-14, 2.9e-14]}, "kT = 10 eV": {"value": 1.3e-13, "with_the_methods'_highest_and_lowest_ionisation_energies": [1.3e-13, 1.3e-13]}}, "on_G₀W₀'s_levels": {"G₀W₀_levels_[binding_eV,kinetic_eV,electrons,make-up]": [[9.7, 15.6, 2, "92% I 5p"], [10.0, 16.0, 2, "86% I 5p"], [10.3, 16.4, 2, "74% I 5p, 25% Br 4p"], [10.8, 16.7, 2, "90% I 5p"], [11.0, 23.7, 2, "51% Br 4p, 37% I 5p"], [11.7, 20.4, 2, "72% Br 4p, 22% I 5p"], [13.1, 37.2, 2, "29% I 5p, 25% Br 4p"], [13.3, 43.6, 2, "30% F 2p, 24% I 5p"], [16.9, 46.8, 2, "33% F 2p"], [17.4, 60.8, 4, "60% F 2p"], [20.6, 57.1, 2, "43% F 2p, 26% I 5s"], [22.1, 12.8, 2, "79% I 5s"], [23.4, 19.9, 2, "44% I 5s, 23% Br 4s"], [26.1, 22.9, 2, "54% Br 4s"], [38.9, 98.7, 2, "77% F 2s"], [285.9, 436.0, 2, "100% C 1s", "DFT's"], [675.2, 1012.8, 2, "100% F 1s", "DFT's"]], "BEB_cross_section_Å²": {"10 eV": 0.0649, "12 eV": 1.5, "15 eV": 4.44, "20 eV": 8.5, "30 eV": 13.6, "50 eV": 17.0, "70 eV": 17.3, "100 eV": 16.2, "200 eV": 12.3, "500 eV": 7.02, "1000 eV": 4.2}, "its_peak": {"eV": 62, "Å²": 17.3}, "BEB_rate_coefficient_for_Maxwellian_electrons_m³_per_s": {"kT = 2 eV": 7.3e-16, "kT = 3 eV": 5.5e-15, "kT = 5 eV": 3.2e-14, "kT = 10 eV": 1.4e-13}, "agreement": "Its first level, at 9.68 eV, is within 1% of ωB97M-V's vertical ionisation energy without its spin–orbit shift. Its peak is 9% above that on Hartree–Fock's levels, and its rate at kT = 3 eV is 15% above theirs."}, "in_ωB97M-V": {"dipole_moment_D": 0.79, "mean_polarisability_Å³": 15.4}, "atoms_in_ωB97X-D3(BJ)_Å": "C 0.000 0.000 0.000; F -0.936 -0.069 -0.969; Br -0.766 0.908 1.512; I 1.670 1.081 -0.745; I 0.569 -1.976 0.532", "run_times": ["ωB97X-D3(BJ) relaxations of a neutral species, with its vibrations, and its single points in four functionals and with spin–orbit coupling, and its ions at that structure, its Hartree–Fock orbitals and its dipole in small fields, in PySCF (5 atoms): 424 s on 8 vCPUs (AMD EPYC).", "ωB97X-D3(BJ) single points of a neutral and its cation, with the neutral's Hartree–Fock orbitals and G0W0 levels, in PySCF (5 atoms): 107 s on 4 vCPUs (AMD EPYC)."]}